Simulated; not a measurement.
{"property": "binding energies and charge levels of a defect pair", "host": "zinc-blende ZnSe", "formula": "ZnSe", "space_group": "F-43m", "defect": "Al on a site of Zn next to an interstitial H", "symbol": "Al_Zn–H_i", "method": "The defects' values and the gaps are calculated by DFT, and not measured. The main ones are the hybrid HSE06's, with r²SCAN's beside them where those were obtained. The program is the DFT code, a plane-wave PAW code, at 420 eV, with one mean-value k-point in each supercell. In every functional the cell is held at r²SCAN's lattice, and the host's sites and the distances between them are r²SCAN's. At each charge r²SCAN relaxed many starts in the small cell (sites, bonds made or broken, spins and random moves), and the best of those in the main cell. HSE06 then relaxed the best few at the charges that might be stable, with further starts where a carrier might settle on one atom. Charged cells have Kumagai and Oba's correction (Phys. Rev. B 89, 195205), by our own code, with the static permittivity. Band edges are the perfect crystal's in the same functional, a hybrid's from a coarse mesh plus r²SCAN's change to a fine one, and they aren't shifted to the measured gap. As a check of the size, r²SCAN's lowest structures were relaxed again in the large cell. There is no spin–orbit coupling, dispersion term or vibrational energy. Each run's spin is collinear and fixed. Open shells with no net spin were tried only on dangling bonds in a covalent crystal, or where some moments had turned over by themselves. Holes on separate anions were mostly tried only with parallel spins, so their net spin is undecided.", "known_error": "Against 60 measured levels of pairs, most of them in Si and none a deep one in an oxide, this method's HSE06 missed by 0.09 eV on average and by at most 0.42, so close levels or spins may be in the wrong order, and 14 of the 60 came out metastable or at or beyond a band's edge. Against 18 measured binding energies HSE06 missed by 0.21 eV on average and by at most 0.74, nearly always binding too strongly. Other functionals' values weren't checked against measurements. Levels in wide-gap oxides and nitrides are probably less sure, since they move with the share of exact exchange. The large cell moved about 95% of r²SCAN's levels and bindings by 0.09 eV or less, though it tends to move a layered host's further. Searching 61 defects again, with three times the random moves, found a lower state in HSE06 for 5 of them, by 0.2 to 0.5 eV, and at 7 of 183 stable charges.", "definitions": "The two parts are nearest neighbours of their kinds of site, and an interstitial lies beside its partner or on an atom beside it. A binding energy is the separate parts' energy less the pair's, so it's positive where they attract. At a fixed charge the parts share it in the cheapest way that their counted states allow, which may leave a hole (h⁺) or an electron (e⁻) to the crystal. At a given Fermi level each has its own stable charge, and electrons come and go at that level. A neutral defect is the lowest of its neutral state and its charged ones with their carriers given to the crystal, at the band's edge or self-trapped. Each charge has the lowest sites, shape and spin that were found for it, so a level may join states on unlike sites. Levels are thermodynamic. Stable charges, structures and unlabelled values are HSE06's. A level at or just beyond an edge is of a localised state, and may lie inside the real gap, above all where HSE06's is too narrow. Another functional's values are for the same charges, from its own valence band, and may lie outside its own gap. They're left out where no such state was obtained in it, or its lowest isn't counted. A state isn't counted if a carrier has over 30% of its weight spread on the far half of the atoms, so shallow, hydrogen-like levels are missing, and such a donor or acceptor shows as charged across the gap. Nor is one in which the host breaks down at an extreme charge, by joining its anions with more holes than the parts bring or by further atoms leaving their sites, though most that have a milder charge's shape do count, as do most pairs with v_O at +2. Such states weren't searched in full. A state's energy is its cell's less the perfect cell's, with its electrons exchanged at the valence band's top and no reservoir for its atoms. Its nearest atoms are in Å from its middle. An atom's moment is the spin in its share of the cell, which can be a neighbour's dangling bond's. A small v is a vacancy.", "notes_with_values_in_HSE06_unless_they_name_another_method": [], "band_gap_eV": {"HSE06": 2.42, "r2SCAN": 1.87}, "binding_energies": {"at_fixed_charge": [{"reaction": "Al_Zn(+1) + H_i(+1) → Al_Zn–H_i(+2)", "binding_eV": {"HSE06": -0.49, "r2SCAN": -0.48, "r2SCAN_in_the_large_cell": -0.48}}, {"reaction": "Al_Zn(+1) + H_i(-1) → Al_Zn–H_i(0)", "binding_eV": {"HSE06": 1.05, "r2SCAN": 0.99, "r2SCAN_in_the_large_cell": 0.99}}], "by_fermi_level_in_HSE06": [{"fermi_level": "the valence band's top", "reaction": "Al_Zn(+1) + H_i(+1) → Al_Zn–H_i(+2)", "binding_eV": {"HSE06": -0.49}}, {"fermi_level": "mid-gap", "reaction": "Al_Zn(+1) + H_i(+1) + 2 e⁻ → Al_Zn–H_i(0)", "binding_eV": {"HSE06": 0.04}}, {"fermi_level": "the conduction band's bottom", "reaction": "Al_Zn(+1) + H_i(-1) → Al_Zn–H_i(0)", "binding_eV": {"HSE06": 1.05}}], "between_neutral_defects_in_HSE06": {"binding_eV": {"HSE06": 2.27}, "with_their_carriers_in_the_crystal": ["Al_Zn(+1)"]}}, "stable_charges_in_HSE06": [2, 0], "charge_transition_levels": [{"transition": "(+2/0)", "above_valence_band_eV": {"HSE06": 0.94, "r2SCAN": 0.57, "r2SCAN_in_the_large_cell": 0.57}, "below_conduction_band_in_HSE06_eV": 1.47}], "levels_of_metastable_charges_between": [{"transition": "(+2/+1)", "above_valence_band_eV": {"HSE06": 1.65, "r2SCAN": 1.2}, "below_conduction_band_in_HSE06_eV": 0.76}, {"transition": "(+1/0)", "above_valence_band_eV": {"HSE06": 0.24, "r2SCAN": -0.06}, "below_conduction_band_in_HSE06_eV": 2.18}], "parts_alone": {"Al_Zn": {"stable_charges_in_HSE06": [1], "charge_transition_levels": []}, "H_i": {"stable_charges_in_HSE06": [1, -1], "charge_transition_levels": [{"transition": "(+1/-1)", "above_valence_band_eV": {"HSE06": 1.71, "r2SCAN": 1.3, "r2SCAN_in_the_large_cell": 1.31}, "below_conduction_band_in_HSE06_eV": 0.7}], "levels_of_metastable_charges_between": [{"transition": "(+1/0)", "above_valence_band_eV": {"HSE06": 2.23, "r2SCAN": 1.77, "r2SCAN_in_the_large_cell": 1.77}, "below_conduction_band_in_HSE06_eV": 0.19}, {"transition": "(0/-1)", "above_valence_band_eV": {"HSE06": 1.2, "r2SCAN": 0.84, "r2SCAN_in_the_large_cell": 0.84}, "below_conduction_band_in_HSE06_eV": 1.22}]}}, "states": [{"method": "HSE06", "charge": 2, "stable_for_fermi_levels_eV": [0.0, 0.94], "net_spin_μB": 0, "structure": "One H lies between the sites, with 1 Se at 1.47 Å. One Al lies on a 4-fold site of Zn, with 4 Se at 2.37 to 2.46 Å and 1 H at 2.96 Å. Those two atoms are 2.96 Å apart. Of the host's other atoms, these have drawn apart: Zn–Se from 2.45 to 3.63 Å.", "energy_eV": {"HSE06": 2764.209}, "of_which_Kumagai_Oba_correction_eV": 0.491, "nearest_atoms": ["H -1.04 0.31 -1.01", "Al 1.04 -0.31 1.01", "Se -0.26 1.33 -0.29", "Zn -2.39 -0.67 -2.43", "Se 2.36 1.16 2.33", "Se -0.48 -1.65 2.27", "Se 2.31 -1.65 -0.51", "Se -3.39 -1.70 -0.53", "Se -0.49 -1.70 -3.43", "Zn -2.06 2.71 1.04", "Zn 1.06 2.70 -2.09"]}, {"method": "HSE06", "charge": 1, "stable_for_fermi_levels_eV": null, "net_spin_μB": 1, "structure": "One Al lies on a 4-fold site of Zn, with 1 H at 1.90 Å and 4 Se at 2.42 to 2.45 Å. One H lies between the sites, with 1 Al at 1.90 Å, 3 Zn at 2.63 to 2.64 Å and 6 Se at 2.63 to 3.11 Å. Those two atoms are 1.90 Å apart. Its largest moments, in μB, are 0.54 on H.", "energy_eV": {"HSE06": 2765.861}, "of_which_Kumagai_Oba_correction_eV": 0.122}, {"method": "HSE06", "charge": 0, "stable_for_fermi_levels_eV": [0.94, 2.42], "net_spin_μB": 0, "structure": "One H lies between the sites, with 1 Al at 1.63 Å, 3 Zn at 2.46 Å and 3 Se at 2.86 Å. One Al lies 0.62 Å from a 4-fold site of Zn, with 1 H at 1.63 Å and 4 Se at 2.43 to 2.77 Å. Those two atoms are 1.63 Å apart.", "energy_eV": {"HSE06": 2766.096}, "of_which_Kumagai_Oba_correction_eV": 0, "nearest_atoms": ["H 0.47 0.47 -0.47", "Al -0.47 -0.47 0.47", "Se 0.60 -2.38 -0.60", "Se 0.60 0.60 2.38", "Se -2.38 0.60 -0.60", "Zn 1.95 1.95 0.81", "Zn -0.81 1.95 -1.96", "Zn 1.96 -0.81 -1.96", "Se -2.07 -2.07 2.07", "Se 0.58 3.44 -0.58", "Se 3.44 0.57 -0.58", "Se 0.58 0.57 -3.44"]}], "search": {"charges_tried": [-2, -1, 0, 1, 2, 3, 4], "r2SCAN_relaxations_in_the_small_cell": 321, "r2SCAN_relaxations_in_the_main_cell": 23, "HSE06_relaxations": 5}, "host_crystal": {"lattice": "relaxed in r²SCAN", "primitive_cell_Å": ["2.8330 -2.8330 0.0000", "-2.8330 0.0000 -2.8330", "2.8330 2.8330 0.0000"], "atoms_Å": ["Zn 0.0000 0.0000 0.0000", "Se 1.4165 -1.4165 -1.4165"], "static_permittivity_in_r2SCAN_xx_yy_zz": [9.5, 9.5, 9.5], "supercells": {"small": {"atoms": 64, "nearest_image_Å": 11.3}, "main": {"atoms": 216, "nearest_image_Å": 17.0, "matrix": [[-3, 0, 3], [-3, 0, -3], [-3, -6, -3]], "k_point": [0.23, -0.23, -0.25]}, "large": {"atoms": 440, "nearest_image_Å": 23.7}}}, "run_times": ["search of many r²SCAN relaxations, four at a time, in the small cell, 11 runs (64 to 65 atoms): 1,054 to 3,857 s each on 16 vCPUs (AMD EPYC, Intel Xeon).", "r²SCAN relaxation, in the main cell: 73 s on 32 vCPUs (AMD EPYC).", "r²SCAN relaxation, in the main cell, 23 runs: 7 to 19 s each on one H100.", "HSE06 band edges, in the primitive cell (2 atoms): 11 s on 32 vCPUs (AMD EPYC).", "r²SCAN band edges, in the primitive cell, 2 runs (2 atoms): 5 to 31 s each on 32 vCPUs (AMD EPYC).", "HSE06 relaxation, in the main cell, 6 runs: 16 to 45 s each on one H100.", "r²SCAN relaxation, in the large cell, 3 runs: 13 to 19 s each on one H100."]}